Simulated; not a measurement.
{"formula": "SrMgVF6", "space_group": "P-31c", "property": "magnetocrystalline anisotropy and orbital moments", "method": {"name": "r²SCAN with spin–orbit coupling, in the projected form, by second variation", "program": "dft", "known_error": "On insulators with first-row d³ or high-spin d⁵ ions in our tests, it missed the measured anisotropy by up to 0.35 meV per magnetic atom. On eight of those in the DFT code, second variation missed by up to 0.13 meV, which was half of that crystal's measured value, and gave the wrong sign for one with a tiny anisotropy. r²SCAN has no unique form for spins that can tilt. On 60 random magnets with small cells, in the DFT code but with older PAW data and coarser k-meshes, the spin–orbit part in its multicollinear form, which we trust less, differed from the projected form's by a median of 21%, and had the other sign for 6. In the projected form, second variation came within 10% of self-consistent runs for 56 of the 58 of those that had both."}, "notes": ["These values belong to the calculated collinear order, which may well not be the real one, and another order would have others.", "The anisotropy is for 0 K, and includes the dipolar energy. We haven't tested the orbital moments against measurements.", "The remaining notes are on the crystal's structure and ground state.", "In our tests on five chlorides and bromides, the gap in r²SCAN with a U was up to 1.5 eV too narrow. We have tested no fluoride, whose gap may be several eV too narrow.", "r²SCAN+U can choose the wrong magnetic order, or give one to a crystal that really has none."], "caution": "Some of these results are doubtful; see the notes after them.", "values": {"anisotropy_constant_MJ_per_m3": 0.028, "anisotropy_energy_meV_per_magnetic_atom": 0.022, "easy_axis": "c", "direction_is_clear_of_the_known_error": false, "spin_magnetisation_T": 0.27, "orbital_moments_μB": {"spins along c": {"V": -0.026}, "spins along [1 −1 0]": {"V": -0.025}}}, "structure": {"cell": {"a": 5.352, "c": 10.333}, "sites": [["Sr", "2b", 0, 0, 0], ["Mg", "2c", "1/3", "2/3", 0.25], ["V", "2d", "2/3", "1/3", 0.25], ["F", "12i", 0.0136, 0.3672, 0.144]], "relaxed_in": "r²SCAN+U (U = 1 eV on V)", "starting_structure": "a calculated one from the Alexandria database"}, "ground_state": {"method": "r²SCAN+U", "program": "dft", "energy_above_hull_meV_per_atom": 29, "magnetic_order": "ferromagnetic", "kind_of_order_is_decided_in_this_method": false}, "notes_on_the_results": {"notes": ["Spin–orbit coupling is added to the collinear state by second variation. In r²SCAN the spin moments within atomic spheres are V 2.27 μB. This calculation leaves out the U, so its moments and gap differ from the ground state's. Without spin–orbit coupling, and on a rough k-mesh, the gap is about 2.0 eV.", "The easy axis comes out as c. Spins at right angles to it, along [1 −1 0], cost 0.0223 meV per magnetic atom more, so K = 0.0279 MJ/m³. K is less than semilocal functionals usually miss by in an insulator, so which direction is easier isn't settled.", "In meV per magnetic atom, the energy along [1 −1 0] less that along c is made of +0.0262 from spin–orbit coupling in second variation and −0.0039 from the dipolar fields between the atoms (without a sample's shape). Half the change in each element's spin–orbit energy is Sr −0.0002, Mg +0.0000, V +0.0255, F +0.0009. That splits what two elements cause together equally between them, and would add up to the first part if second order were exact.", "Orbital moments are means over a site's atoms, projected on orthogonalised (Löwdin) atomic orbitals, in second variation, and positive where parallel to the atom's spin.", "The anisotropy field 2|K|/M would be 0.257 T and the hardness 0.69, but no field, magnetic hardness or energy product is given as a value, since K's sign isn't settled.", "The dipolar part is summed over the spin density of the run without spin–orbit coupling. It leaves out each atom's field on itself, taking an atom to be all the points that lie nearest to it. With touching spheres as the atoms, it would be +0.0015 meV per magnetic atom, in place of −0.0039.", "In its projected form, r²SCAN sees the spin density only along the direction that is being tested, so a tilt of the spins away from that direction has no exchange field.", "The finest k-mesh has 384 points, with a smearing of 0.05 eV. The directions are compared by their free energies at that smearing. The PAW data and the cutoff, of 627 eV, are the defaults of the DFT code.", "The remaining notes are on the crystal's structure and ground state.", "The magnetic order is undecided, since the lowest states are too close to rank with confidence.", "The gap depends on the order: in r²SCAN+U and on the same k-points, another state, with opposed spins and no net moment, has a gap that is 0.12 eV wider."]}, "run_times": {"this_property": ["r²SCAN single point (18 atoms, 48 k-points, spin-polarised): 39 s on 4 vCPUs (Intel Xeon).", "NumPy and SciPy, dipolar sum over the spin density: 40 s on 4 vCPUs (Intel Xeon).", "r²SCAN single point with force-theorem magnetic anisotropy, continued from the converged state (18 atoms, 48 k-points, 384-point k-mesh for the non-self-consistent bands, spin-polarised): 5.7 min on 4 vCPUs (Intel Xeon).", "Together these used 28 vCPU-minutes."]}}